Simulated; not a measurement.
{"formula": "LaZn", "space_group": "Pm-3m", "property": "plasma frequency and Fermi velocity", "method": {"name": "r²SCAN", "program": "The DFT code and BoltzTraP2 26.3.1", "known_error": "In our tests on 28 metals, its plasma frequencies missed the measured ones by 13% in the median and were mostly too high, most of all in the magnets Fe and FeSn, at 1.7 and 2.6 times the measured."}, "notes": ["BoltzTraP2 interpolated the bands from 146 irreducible k-points. The sums over the Fermi surface are at 300 K, without spin–orbit coupling. The plasma frequency is Drude's, unscreened. All electrons are taken to have one mean free path λ, which isn't calculated. Correlations that make electrons heavier are left out."], "values": {"plasma_frequency_eV": 4.78, "rms_fermi_velocity_1e5_m_per_s": 4.89, "resistivity_times_mean_free_path_1e-16_ohm_m2": 12.1}, "structure": {"cell": {"a": 3.753}, "sites": [["La", "1a", 0, 0, 0], ["Zn", "1b", 0.5, 0.5, 0.5]], "relaxed_in": "r²SCAN", "starting_structure": "a measured one from the Crystallography Open Database"}, "ground_state": {"method": "r²SCAN", "program": "dft", "energy_above_hull_meV_per_atom": 0, "magnetic_order": "none"}, "run_times": {"this_property": ["r²SCAN single point with band energies, 3 runs (2 atoms, 864 k-points): from 2 s (bands at 60 k-points) to 3 s (bands at 320 k-points) on 4 vCPUs, summing to 8 s.", "BoltzTraP2, band interpolation and Boltzmann transport, 2 runs (2 atoms, 3 bands): 8 s (60 irreducible k-points) and 8 s (146 irreducible k-points) on 4 vCPUs (Intel Xeon).", "Together these used 96 vCPU-seconds."]}}